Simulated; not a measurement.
{"material": "amorphous Ge₁₇Sb₁₁Te₇₂", "nominal_atomic_percent": {"Ge": 17.0, "Sb": 11.0, "Te": 72.0}, "how_its_cells_were_made": "A learned potential (a NEP) cooled 6 melts of about 100 atoms (starting temperature 1200 K) at 0.7 to 2.1 K/ps, under 0.3 GPa, and another, PET-MAD, annealed them. VASP, in r²SCAN+rVV10 without spin, then relaxed each glass's atoms and volume at 0 K. The melts were cooled under a load, which was chosen to bring six trial glasses near their measured densities. So fast a quench leaves more disorder than a real glass has, and the composition may really crystallise or unmix.", "cell": "Number 3 of 4. One cell's values scatter about the glass's.", "atoms_in_the_cell": {"Ge": 17, "Sb": 10, "Te": 71}, "structure": {"method": "A learned potential's quench, last relaxed in r²SCAN+rVV10 by our DFT code.", "cubic_cell_side_angstrom": 15.017, "positions_angstrom": {"Ge": [[12.79, 3.71, 5.45], [14.25, 10.04, 10.25], [7.04, 12.71, 9.18], [13.08, 1.05, 14.27], [11.77, 12.83, 1.08], [12.67, 6.1, 4.8], [5.26, 4.75, 7.73], [3.84, 10.32, 2.25], [5.41, 1.56, 4.68], [12.84, 10.89, 2.25], [11.19, 8.45, 11.29], [11.75, 0.66, 7.58], [2.48, 8.01, 10.78], [10.91, 11.47, 9.54], [11.41, 13.6, 4.7], [9.54, 9.89, 0.05], [1.19, 3.4, 0.16]], "Sb": [[8.86, 4.8, 6.07], [2.05, 7.21, 14.74], [8.72, 3.75, 2.1], [0.24, 13.05, 2.63], [4.43, 13.28, 13.06], [0.93, 5.45, 3.89], [3.11, 11.84, 8.63], [11.94, 7.64, 7.91], [0.55, 14.61, 11.62], [5.36, 2.06, 0.73]], "Te": [[4.59, 4.4, 10.25], [4.98, 8.44, 11.37], [14.11, 2.16, 12.18], [6.7, 10.22, 5.47], [5.56, 13.98, 5.63], [13.45, 7.36, 10.45], [2.48, 13.97, 4.17], [2.9, 11.05, 5.48], [8.34, 12.57, 11.5], [8.95, 11.95, 7.32], [6.75, 2.63, 7.23], [8.23, 9.66, 12.85], [11.51, 15.02, 2.5], [12.08, 9.18, 0.36], [0.39, 10.63, 4.33], [4.85, 14.47, 8.34], [3.01, 1.45, 3.1], [2.8, 4.63, 1.86], [5.24, 8.4, 3.87], [10.24, 2.61, 12.02], [2.18, 1.52, 10.22], [9.89, 6.85, 12.91], [3.32, 5.14, 6.11], [1.11, 9.02, 12.81], [10.46, 1.46, 14.53], [11.01, 11.03, 4.28], [2.32, 12.16, 11.39], [2.31, 0.75, 7.61], [1.89, 11.88, 0.65], [2.48, 14.57, 14.7], [6.91, 6.8, 7.5], [6.09, 7.23, 0.32], [12.02, 10.79, 12.03], [7.0, 5.11, 3.85], [13.43, 13.47, 14.16], [3.39, 8.01, 6.02], [1.61, 9.18, 8.63], [14.42, 7.01, 6.47], [7.77, 11.56, 3.25], [7.2, 0.88, 2.79], [0.16, 2.82, 4.74], [0.09, 5.39, 13.92], [3.04, 2.4, 13.58], [8.56, 8.34, 2.04], [2.03, 5.47, 10.27], [11.71, 14.25, 9.92], [9.28, 12.46, 0.36], [1.4, 8.79, 2.34], [5.21, 0.65, 11.76], [10.25, 6.16, 1.42], [13.21, 3.37, 8.01], [11.79, 4.78, 12.72], [5.25, 9.93, 0.06], [13.59, 6.14, 2.37], [4.34, 6.26, 13.28], [8.21, 6.18, 9.94], [13.52, 14.28, 6.05], [10.52, 2.59, 4.78], [7.81, 3.1, 9.87], [9.46, 14.53, 6.32], [12.93, 10.51, 7.86], [14.41, 13.45, 9.33], [10.87, 4.77, 8.74], [8.77, 0.13, 10.07], [5.29, 12.68, 2.59], [9.49, 9.01, 9.28], [6.8, 0.29, 14.05], [5.49, 10.36, 9.0], [14.44, 1.85, 1.4], [10.38, 7.27, 5.23], [7.05, 4.21, 14.85]]}}, "density": {"method": "The volume that VASP's r²SCAN+rVV10 gave after the learned potential's quench.", "known_error": "It was about 4% under the measured density in 32 chalcogenide glasses and films.", "g_per_cm3": 5.64}, "thermal_conductivity": {"method": "Calculated by the harmonic theory of Allen and Feldman, in r²SCAN+rVV10 without spin, by our plane-wave PAW DFT code. That relaxed the cell's atoms again at its volume, to 0.003 eV/Å, and found its force constants by perturbation theory, at 300 eV and Γ. They were interpolated to 4×4×4 wavevectors. The long-ranged forces of the Born charges are left out in this cell, where the filled and empty levels at that k-point, which may be a defect's, lie within 0.5 eV, and the levels there are smeared by 0.05 eV. A mode's diffusivity sums its couplings to the others by the heat flux, and we gave that sum's delta function a Gaussian's standard deviation of 0.28 meV, which is four spacings of the lower half of the modes. The modes have Bose–Einstein statistics, and the structure is frozen at every temperature. Anharmonicity, the long free paths of sound waves, any electrons' heat and a film's interfaces are left out.", "known_error": "It usually reads low, and it failed its check on changes. For about 35 chalcogenide glasses and films at room temperature, it gave a median of about 0.75 of the measured value, and 0.6 to 1.15 for eight in ten. Most bulk selenides read about 0.7, as did Ge₂Sb₂Te₅, the best-measured film, while one laboratory's films and two Te-rich glasses mostly read high. It followed the changes among bulk Ge–Ga–Se glasses, but among like tellurides it did worse than assuming none. Other temperatures are unchecked, and many such glasses soften or crystallise below 600 K.", "at_300_k_w_per_m_k": 0.14, "along_x_y_and_z_at_300_k_w_per_m_k": [0.135, 0.143, 0.141], "by_temperature_w_per_m_k": {"100 K": 0.132, "150 K": 0.137, "200 K": 0.138, "250 K": 0.139, "300 K": 0.14, "400 K": 0.14, "500 K": 0.14, "600 K": 0.14}}, "notes_on_the_results": {"remarks": ["2 of the 6 melts showed Bragg peaks at first, and ended amorphous only when cooled again, faster.", "2 of the 6 melts ended with crystallites or stacked layers, and are left out."]}, "run_times": ["r²SCAN+rVV10 relaxation, perturbation theory and Allen–Feldman sums in our DFT code (98 atoms): 3,170 s on 16 vCPUs (AMD EPYC)."]}